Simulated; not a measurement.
{"formula": "C16H9CrMnO7", "space_group": "P-1", "property": "electric field gradients and quadrupole couplings", "method": {"name": "r²SCAN+rVV10", "program": "dft", "known_error": "In our tests on 74 crystals, 83 quadrupole couplings of various elements lay typically 10% from the measured ones, and within 25% four times in five, though small ones can be far off."}, "notes": ["The gradients are for atoms at rest. Vzz is the tensor's principal value of largest size. A coupling is the size of eQVzz/h, for the isotope's tabulated quadrupole moment Q (Stone, IAEA, INDC(NDS)-0833, 2021). A site's number counts its element's sites in the structure's order.", "Our tests had no ²H. Where water or a CH₃, NH₃ or NH₄ group turns, a measured coupling is an average, and can be far smaller.", "The remaining notes are on the crystal's structure and ground state.", "In a crystal of molecules, the gap in r²SCAN+rVV10 was typically 35 to 45% narrower than by G₀W₀ in our tests."], "caution": "Some of these results are doubtful; see the notes after them.", "values": {"sites": {"Cr": {"Vzz_1e21_V_per_m2": 3.51, "asymmetry": 0.05, "isotope": "53Cr", "quadrupole_coupling_size_MHz": 12.7, "highest_NQR_line_MHz": 6.37}, "Mn": {"Vzz_1e21_V_per_m2": 3.48, "asymmetry": 0.15, "Vzz_axis": "at 37° to its shortest bond (to C)", "isotope": "55Mn", "quadrupole_coupling_size_MHz": 27.8, "highest_NQR_line_MHz": 8.31}, "H1": {"Vzz_1e21_V_per_m2": 2.86, "asymmetry": 0.07, "isotope": "2H", "quadrupole_coupling_size_MHz": 0.197, "highest_NQR_line_MHz": 0.151}, "H2": {"Vzz_1e21_V_per_m2": 2.82, "asymmetry": 0.1, "isotope": "2H", "quadrupole_coupling_size_MHz": 0.195, "highest_NQR_line_MHz": 0.151}, "H3": {"Vzz_1e21_V_per_m2": 2.89, "asymmetry": 0.05, "isotope": "2H", "quadrupole_coupling_size_MHz": 0.2, "highest_NQR_line_MHz": 0.152}, "H4": {"Vzz_1e21_V_per_m2": 2.93, "asymmetry": 0.04, "isotope": "2H", "quadrupole_coupling_size_MHz": 0.202, "highest_NQR_line_MHz": 0.154}, "H5": {"Vzz_1e21_V_per_m2": 2.91, "asymmetry": 0.06, "isotope": "2H", "quadrupole_coupling_size_MHz": 0.201, "highest_NQR_line_MHz": 0.154}, "H6": {"Vzz_1e21_V_per_m2": 2.92, "asymmetry": 0.05, "isotope": "2H", "quadrupole_coupling_size_MHz": 0.202, "highest_NQR_line_MHz": 0.154}, "H7": {"Vzz_1e21_V_per_m2": 2.75, "asymmetry": 0.03, "isotope": "2H", "quadrupole_coupling_size_MHz": 0.19, "highest_NQR_line_MHz": 0.144}, "H8": {"Vzz_1e21_V_per_m2": 2.83, "asymmetry": 0.07, "isotope": "2H", "quadrupole_coupling_size_MHz": 0.196, "highest_NQR_line_MHz": 0.15}, "H9": {"Vzz_1e21_V_per_m2": 2.87, "asymmetry": 0.08, "isotope": "2H", "quadrupole_coupling_size_MHz": 0.198, "highest_NQR_line_MHz": 0.153}, "C1": {"Vzz_1e21_V_per_m2": -6.3, "asymmetry": 0.07}, "C2": {"Vzz_1e21_V_per_m2": -6.22, "asymmetry": 0.07}, "C3": {"Vzz_1e21_V_per_m2": -7.07, "asymmetry": 0.02}, "C4": {"Vzz_1e21_V_per_m2": 2.74, "asymmetry": 0.21}, "C5": {"Vzz_1e21_V_per_m2": -6.32, "asymmetry": 0.05}, "C6": {"Vzz_1e21_V_per_m2": 2.95, "asymmetry": 0.1}, "C7": {"Vzz_1e21_V_per_m2": 1.8, "asymmetry": 0.6}, "C8": {"Vzz_1e21_V_per_m2": 2.95, "asymmetry": 0.11}, "C9": {"Vzz_1e21_V_per_m2": 2.59, "asymmetry": 0.29}, "C10": {"Vzz_1e21_V_per_m2": -6.5, "asymmetry": 0.1}, "C11": {"Vzz_1e21_V_per_m2": 2.86, "asymmetry": 0.15}, "C12": {"Vzz_1e21_V_per_m2": 3.95, "asymmetry": 0.09}, "C13": {"Vzz_1e21_V_per_m2": -6.88, "asymmetry": 0.05}, "C14": {"Vzz_1e21_V_per_m2": 2.72, "asymmetry": 0.2}, "C15": {"Vzz_1e21_V_per_m2": 3.15, "asymmetry": 0.2}, "C16": {"Vzz_1e21_V_per_m2": -6.43, "asymmetry": 0.13}, "O1": {"Vzz_1e21_V_per_m2": -1.96, "asymmetry": 0.08, "isotope": "17O", "quadrupole_coupling_size_MHz": 1.21, "highest_NQR_line_MHz": 0.363}, "O2": {"Vzz_1e21_V_per_m2": -0.73, "asymmetry": 0.11, "isotope": "17O", "quadrupole_coupling_size_MHz": 0.454, "highest_NQR_line_MHz": 0.136}, "O3": {"Vzz_1e21_V_per_m2": -0.77, "asymmetry": 0.18, "isotope": "17O", "quadrupole_coupling_size_MHz": 0.476, "highest_NQR_line_MHz": 0.142}, "O4": {"Vzz_1e21_V_per_m2": -0.92, "asymmetry": 0.38, "isotope": "17O", "quadrupole_coupling_size_MHz": 0.57, "highest_NQR_line_MHz": 0.167}, "O5": {"Vzz_1e21_V_per_m2": -1.03, "asymmetry": 0.91, "isotope": "17O", "quadrupole_coupling_size_MHz": 0.639, "highest_NQR_line_MHz": 0.172}, "O6": {"Vzz_1e21_V_per_m2": 0.87, "asymmetry": 0.9, "isotope": "17O", "quadrupole_coupling_size_MHz": 0.538, "highest_NQR_line_MHz": 0.145}, "O7": {"Vzz_1e21_V_per_m2": 0.93, "asymmetry": 0.42, "isotope": "17O", "quadrupole_coupling_size_MHz": 0.573, "highest_NQR_line_MHz": 0.166}}}, "structure": {"cell": {"a": 6.89, "b": 10.854, "c": 11.102, "alpha": 112.94, "beta": 95.91, "gamma": 93.85}, "sites": [["Cr", "2i", 0.1324, 0.2591, 0.2231], ["Mn", "2i", 0.3528, 0.2311, 0.7557], ["H", "2i", 0.0431, 0.399, 0.0426], ["H", "2i", 0.0675, 0.1652, 0.8715], ["H", "2i", 0.1103, 0.5501, 0.281], ["H", "2i", 0.1586, 0.977, 0.6574], ["H", "2i", 0.3663, 0.5074, 0.4293], ["H", "2i", 0.419, 0.9532, 0.6583], ["H", "2i", 0.4879, 0.0865, 0.8949], ["H", "2i", 0.4427, 0.6889, 0.6624], ["H", "2i", 0.4901, 0.1604, 0.1012], ["C", "2i", 0.0164, 0.6845, 0.6432], ["C", "2i", 0.0796, 0.841, 0.8935], ["C", "2i", 0.1047, 0.1967, 0.6621], ["C", "2i", 0.1598, 0.3828, 0.1059], ["C", "2i", 0.1757, 0.1149, 0.2627], ["C", "2i", 0.1975, 0.4681, 0.2402], ["C", "2i", 0.2223, 0.1824, 0.9103], ["C", "2i", 0.2693, 0.2715, 0.0511], ["C", "2i", 0.3078, 0.012, 0.7067], ["C", "2i", 0.3264, 0.4058, 0.8354], ["C", "2i", 0.3442, 0.4439, 0.3249], ["C", "2i", 0.346, 0.088, 0.8433], ["C", "2i", 0.388, 0.7379, 0.1744], ["C", "2i", 0.4121, 0.2479, 0.1374], ["C", "2i", 0.4506, 0.3341, 0.2732], ["C", "2i", 0.4425, 0.2294, 0.61], ["O", "2i", 0.0433, 0.8236, 0.4031], ["O", "2i", 0.1089, 0.6481, 0.5568], ["O", "2i", 0.2023, 0.0223, 0.2875], ["O", "2i", 0.2108, 0.9057, 0.9725], ["O", "2i", 0.2221, 0.715, 0.1396], ["O", "2i", 0.3037, 0.5174, 0.8883], ["O", "2i", 0.497, 0.7666, 0.4813]], "relaxed_in": "r²SCAN+rVV10", "starting_structure": "a measured one from the Crystallography Open Database"}, "ground_state": {"method": "r²SCAN+rVV10", "program": "dft", "energy_above_hull_meV_per_atom": 384, "magnetic_order": "none"}, "notes_on_the_results": {"notes": ["By Löwdin's projections, Mn's d orbitals hold 5.99 electrons, and dxy + dx²−y² − (dxz + dyz)/2 − dz² is −0.01, with z along the axis of Vzz. These counts move charge from anions to cations, so they compare only between sites with like neighbours, and to about 0.03 electron. A positive imbalance makes Vzz more positive, but uneven p orbitals, which aren't counted, often outweigh it.", "Where the asymmetry is near 1, Vzz's sign and axis say little.", "The remaining notes are on the crystal's structure and ground state.", "Its volume ends 5% smaller than in the measured structure from which it began. The calculation leaves out thermal and zero-point expansion."]}, "run_times": {"this_property": ["r²SCAN+rVV10 single point with electric field gradients (68 atoms, 54 k-points): 68 s on 16 vCPUs (Intel Xeon).", "r²SCAN+rVV10 single point (68 atoms, 54 k-points): 94 s on 16 vCPUs (Intel Xeon).", "Together these used 43 vCPU-minutes."]}}